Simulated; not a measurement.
{"formula": "La2Al2GeS8", "space_group": "Cmc2_1", "property": "large polarons", "method": {"name": "r²SCAN, by Fröhlich's model and Feynman's solution of it, from the band masses, the Born charges and the vibrations at Γ", "program": "dft", "known_error": "In our tests on six simple semiconductors and halides, the electrons' coupling lay within 20% of the value that follows from measurements in five (listed by Devreese, arXiv:cond-mat/0004497) and was half of it in CuCl (whose measured phonon we took from memory), and holes, edges of d or f bands and compounds of Pb, Bi or Po weren't tested."}, "notes": ["Masses are in electron masses, at the polar phonons' energy from each band edge, and α is the Fröhlich coupling. The model leaves out short-range forces, which can trap a carrier whatever its α.", "Here k is in the reciprocal vectors of the cell that is given.", "The remaining notes are on the crystal's structure and ground state.", "The gap in r²SCAN is typically 20 to 30% too narrow, by our tests."], "values": {"electron_frohlich_coupling": 2.07, "electron_polaron_binding_meV": 65, "electron_polaron_mass_m_e": 1.4, "hole_frohlich_coupling": null, "hole_polaron_binding_meV": null, "hole_polaron_mass_m_e": null, "mean_longitudinal_polar_phonon_meV": 31}, "structure": {"cell": {"a": 17.71, "b": 5.822, "c": 11.518}, "sites": [["La", "8b", 0.1381, 0.0388, 0], ["Al", "8b", 0.1937, 0.4937, 0.2923], ["Ge", "4a", 0, 0.4215, 0.726], ["S", "4a", 0, 0.2035, 0.5706], ["S", "4a", 0, 0.2334, 0.8921], ["S", "8b", 0.0919, 0.3101, 0.2235], ["S", "8b", 0.1902, 0.1327, 0.7423], ["S", "8b", 0.1916, 0.4642, 0.4835]], "relaxed_in": "r²SCAN", "starting_structure": "a guess, made by putting other elements into another crystal's structure, and relaxing or resizing it with learned potentials"}, "ground_state": {"method": "r²SCAN", "program": "dft", "energy_above_hull_meV_per_atom": 0, "magnetic_order": "none"}, "notes_on_the_results": {"notes": ["ε∞ is 5.93 and ε₀ is 13.7, and 1/ε∞ − 1/ε₀, as a mean over directions, is 0.0955. The longitudinal polar modes that screen most lie between 14 and 62 meV. One mean stands for them only roughly.", "Electrons, at the zone-boundary point k = (1, 0, 0): the conductivity mass is 0.92, and α uses ⟨√m⟩² = 0.97. Summed over the polar modes, α is 2.07, and with a mean phonon of 31 meV the length √(ħ/2mω) is 11.4 Å. The polaron is bound by 65.1 meV, and its mass is 1.4. With the band's anisotropy, the coupling adds to the polaron's mass, to first order, as α = 2.30 would in a round band. By direction and band, the masses run from about 0.57 to 2.3 or more, so one mass stands for them only roughly. Another valley at a point near k = (0, 0.48, 0), 0.08 eV further from the gap, is left out.", "Holes, at the zone-boundary point k = (0.5, 0.5, 0): by our interpolation, one of their bands is flat, or curves the other way, in some direction, so no mass is given, and the model isn't applied.", "Each band within 0.12 eV of an edge is calculated out to 0.4 Å⁻¹ from it, and interpolated smoothly between the calculated directions. The conductivity mass is from the carriers' mean squared speed in those bands, by Boltzmann's weights. Their kT is set to two fifths of the phonons' energy, so that a parabolic band's current would be carried at that energy.", "For the coupling and the range of masses, a band is taken as a parabola in each direction, which understates α and the polaron's mass where it flattens further out. Where it doesn't reach the phonons' energy, the parabola is fitted where it comes nearest to that, and is rough. In the coupling, a split-off band counts by its Boltzmann factor at 300 K, or is left out if it's over 0.04 eV away and flat in some direction. A polaron's mass is the conductivity mass times the factor that Feynman's whole solution gives for the ellipsoid that best fits its band."]}, "run_times": {"this_property": ["r²SCAN DFPT Γ-point phonons, permittivity and Born charges with their ground state (26 atoms, 45 k-points, further k-points of its own for the field's response): 1.8 min on 16 vCPUs (AMD EPYC).", "r²SCAN single point with band energies, 3 runs (26 atoms, 16 k-points): from 10 s (bands at 13 k-points) to 33 s (bands at 91 k-points) on 16 vCPUs (AMD EPYC), summing to 65 s.", "r²SCAN single point with band energies, 3 runs (26 atoms, 16 k-points): from 28 s (bands at 4 k-points) to 46 s (bands at 8 k-points) on 4 vCPUs (Intel Xeon), summing to 1.8 min.", "r²SCAN single point with band energies (26 atoms, 16 k-points, bands at 169 k-points): 85 s on 16 vCPUs (Intel Xeon).", "Together these used 76 vCPU-minutes."]}}